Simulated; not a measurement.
{"formula": "NbAtCl3", "space_group": "Immm", "property": "refractive index and optical absorption", "method": {"name": "r²SCAN+rVV10 by independent particles, moved to HSE06's gap, without excitons, local fields, phonons or spin–orbit coupling", "program": "dft", "known_error": "In our tests on 54 crystals with direct gaps over 1.2 eV, it missed the refractive index measured below the gap by 3% on average, while Abbe numbers were about a quarter too high, and absorption near the edge was often only half the measured."}, "notes": ["Local fields would lower the index and the absorption most for light polarised perpendicular to its chains. If p, d or f levels of At form a band edge, spin–orbit coupling mixes them, which can brighten a weak or forbidden transition, though not one that parity forbids, and can shrink the spread between polarisations.", "The onsets share the error of HSE06's gap. We have no test on such crystals, and in our tests on other compounds of early transition metals HSE06 was usually wider than the measured gap, mostly an edge of absorption, by 0.4 to 1.0 eV.", "Coordinates of k are in the reciprocal axes of the conventional cell.", "The remaining notes are on the crystal's structure and ground state.", "Nearly all the compounds of At from which the hull is built are copies of like elements' compounds, so a missing competing phase is likelier than usual.", "Spin–orbit coupling, left out unless a result names it, is strong in At. In our r²SCAN tests it raised four astatides' formation energies by 0.2 eV per At atom, lowered KAtF₄'s by as much, and narrowed the astatides' gaps by up to 0.9 eV.", "The gap of a halide in r²SCAN+rVV10 is typically 25 to 35% too narrow, by our tests."], "caution": "Some of these results are doubtful; see the notes after them.", "values": {"refractive_index_at_long_wavelengths": 2.38, "electronic_permittivity": 5.66, "refractive_index_at_589_nm": 2.7, "refractive_index_at_589_nm_by_polarisation": {"along a": 2.87, "along b": 2.54, "along c": 2.68}, "birefringence_at_long_wavelengths": 0.152, "birefringence_at_589_nm": 0.332, "abbe_number": null, "onset_of_direct_absorption_at_1_per_μm_eV": 2.29, "onset_above_band_gap_eV": 0.34, "onset_of_direct_absorption_at_10_per_μm_eV": 2.83, "direct_absorption_at_589_nm_per_μm": 0.5, "efficiency_of_an_ideal_solar_cell_0.5_μm_thick_by_direct_absorption_percent": 16.9}, "structure": {"cell": {"a": 7.106, "b": 8.103, "c": 10.105}, "sites": [["Nb", "4e", 0.2242, 0, 0], ["At", "4i", 0, 0, 0.2324], ["Cl", "4j", 0.5, 0, 0.1623], ["Cl", "8n", 0.2418, 0.2864, 0]], "relaxed_in": "r²SCAN+rVV10", "starting_structure": "a guess, made by putting other elements into another crystal's structure, with its cell estimated from like compounds, by learned potentials and a fit to DFT's volumes"}, "ground_state": {"method": "r²SCAN+rVV10", "program": "dft", "energy_above_hull_meV_per_atom": 26, "magnetic_order": "none"}, "notes_on_the_results": {"notes": ["Every transition is moved up by 0.76 eV, which makes the least direct gap 1.98 eV, as in HSE06. The band gap in HSE06 is 1.95 eV, and without phonons nothing is absorbed between the two.", "The transition across r²SCAN+rVV10's least direct gap, at a point near k = (0, 0.28, 0), is forbidden or nearly so: its Kane energy 2|p|²/m is under 0.01 eV. The first transition at that point whose mean Kane energy is 1 eV or more lies 1.32 eV higher.", "Direct absorption that is under 1 per μm, but can still matter in a thick piece, begins at the least direct gap of 1.98 eV.", "Some polarisation reaches 1 per μm at 2.22 eV, and at 2.51 eV all of them do, a spread of 0.29 eV. By axis, it is first reached at 2.23 eV along a, 2.51 eV along b and 2.32 eV along c.", "Up to 9 eV, the mean ε₂, smoothed by 0.1 eV, has peaks of 12 at 3.3 eV, 5.0 at 4.9 eV, 5.2 at 6.4 eV and 3.2 at 8.0 eV.", "Light of 589 nm lies above the direct gap, so the index there is the real part of a complex one, which we haven't tested and which can change fast with the wavelength. The mean index rises by 0.2713 from 656 to 486 nm, for an Abbe number of 6.3, which doesn't count, since the crystal absorbs at or near those wavelengths.", "Sunlight (AM1.5G) offers 15.6 mA/cm² above the band gap of 1.95 eV, of which a film 500 nm thick on a mirror, with no reflection at its front, absorbs 11.1. With only the radiative loss of a perfect absorber with that gap, a film's efficiency would be 16.9%.", "Spin–orbit coupling, which is left out, narrows the least direct gap by 0.06 eV, and may move the onsets by as much.", "The remaining notes are on the crystal's structure and ground state.", "The crystal's relaxation began in space group C2/m with 10 atoms in the primitive cell, and ended within 0.03 Å of the higher symmetry of space group Immm."]}, "run_times": {"this_property": ["HSE06 single point with band energies (10 atoms, 60 k-points, bands at 6 k-points): 53 s on 16 vCPUs (Intel Xeon).", "r²SCAN+rVV10 single point with independent-particle optics, 2 runs (10 atoms, 72 k-points): 46 s (1 k-point for the optics, 27 empty bands) and 11 min (62 empty bands, k·p interpolation between the k-points) on 4 vCPUs (Intel Xeon).", "Together these used 60 vCPU-minutes."]}}